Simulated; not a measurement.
{"formula": "Y4ScZn", "space_group": "P4/mmm", "property": "magnetic ground state among collinear orders", "method": {"name": "r²SCAN", "program": "dft", "known_error": "On metals with no moment on V to Ni or in an f shell in our tests, it told rightly whether a magnet has a net moment or is an antiferromagnet in 4 of 7, gave moments to 7 of 18 that have no magnetic order, and made weak magnets' moments several times too large. Its competing phases and elements may have used any of our builds. Put on one zero, their energies agreed within 0.13 meV per atom in nine of ten, but about one magnetic run in fifty ended in another state."}, "notes": ["The moments are spins alone, and a site's is that within a sphere whose radius is about 0.4 of its atom's shortest bond.", "A label such as Y1 counts that element's sites, in the structure's order.", "r²SCAN can give a metal moments that are too large, or that the real one lacks, and can choose the wrong order."], "caution": "Some of these results are doubtful; see the notes after them.", "values": {"magnetic_order": "antiferromagnetic", "kind_of_order_is_decided_in_this_method": true, "net_moment_μB_per_formula_unit": 0.0, "site_moments_μB": {"Y1": [0.26, -0.26], "Y2": [0.08, -0.08], "Sc": [0.71, -0.71]}, "list_of_orders": [{"order": "the ground state's order (spins opposed in all of the Y1–Y1 pairs at 3.54 Å, none of the Sc–Sc pairs at 3.60 Å and all of the Sc–Y1 pairs at 4.82 Å)", "energy_meV_per_magnetic_atom": -3.2}, {"order": "spins opposed in none of the Y1–Y1 pairs at 3.54 Å, none of the Sc–Sc pairs at 3.60 Å and all of the Sc–Y1 pairs at 4.82 Å", "energy_meV_per_magnetic_atom": 0}, {"order": "spins opposed in half of the Sc–Sc pairs at 3.60 Å (0.1 μB on Y and 0.5 μB on Sc)", "energy_meV_per_magnetic_atom": 58}]}, "structure": {"cell": {"a": 3.601, "c": 13.18}, "sites": [["Y", "2g", 0, 0, 0.3656], ["Y", "2h", 0.5, 0.5, 0.1745], ["Sc", "1a", 0, 0, 0], ["Zn", "1d", 0.5, 0.5, 0.5]], "relaxed_in": "r²SCAN", "starting_structure": "a calculated one from the Alexandria database"}, "ground_state": {"method": "r²SCAN", "program": "dft", "energy_above_hull_meV_per_atom": 63}, "notes_on_the_results": {"notes": ["By their coarse meshes of k-points, the list's energies can be several meV off.", "Spins are parallel out to 12.98 Å, and opposed in all of the Sc–Sc pairs at 13.18 Å and in all at 13.66 Å. The spins form alternating (001) layers, 13.2 Å apart.", "This is the lowest state found from 13 collinear starts. The list's distances and energies, per Sc, are from rougher runs with fewer k-points, on the structure relaxed from parallel spins. With the full k-points, and relaxed only where that promised a gain, this state lies 7.8 meV per Sc below the state that parallel spins led to. Relaxing this order promised next to no gain, so its structure is the one to which the parallel start relaxed. Some spins of a parallel start turned over by themselves, so there is no relaxed parallel state to compare with. The list leaves out further states, from +77 up."]}}